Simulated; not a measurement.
{"formula": "Cu(NH3)2CO3", "space_group": "P2_1/c", "property": "relaxed structure and formation energy", "method": {"name": "r²SCAN+rVV10", "program": "dft", "known_error": "On molecular and organic crystals with hydrogen in our tests, none with a Hubbard U, it put 14 formation energies 0.1 eV per atom below their measured enthalpies, and made volumes 5% too small, on average. Its competing phases and elements may have used any of our builds. Put on one zero, their energies agreed within 0.13 meV per atom in nine of ten, but about one magnetic run in fifty ended in another state."}, "notes": ["The hull is built from a list of measured and predicted phases of these elements, in the same method. Most of those were relaxed by a learned potential and then loosely by DFT, which in a few left the potential's cell as it was.", "In our tests the cohesive energies of 22 transition metals missed by 0.4 eV per atom on average, and a compound carries its elements' errors in proportion.", "The formation energy leaves out zero-point energy, which matters with so much hydrogen, and in our tests those of compounds rich in N–H bonds lay 0.06 to 0.19 eV per atom below their measured enthalpies.", "A label such as O1 counts that element's sites, in the structure's order.", "The formation energy is relative to fcc Cu, graphite, O₂ molecules, N₂ molecules and H₂ molecules.", "Our list of phases has no other structure of this formula, so none was compared.", "r²SCAN binds monovalent Cu in oxides too weakly against divalent Cu and the metal, by about 0.1 eV for each Cu atom in our test against measurement. So it makes Cu₂O unstable against CuO and Cu, though the real one is stable.", "Without a U, the gap in r²SCAN+rVV10 of a compound with moments on an open d shell can be several times too narrow.", "r²SCAN+rVV10 can choose the wrong magnetic order, or give one to a crystal that really has none."], "values": {"formation_energy_eV_per_atom": -0.743, "energy_above_hull_meV_per_atom": 44, "cohesive_energy_eV_per_atom": 4.13, "band_gap_eV": 1.7, "gap_is_direct": true, "least_direct_gap_eV": 1.7, "density_g_per_cm3": 2.49, "volume_Å3_per_atom": 8.09, "magnetic_order": "antiferromagnetic", "kind_of_order_is_decided_in_this_method": true, "net_moment_μB_per_formula_unit": 0.0, "dimensions_of_bonding": 1, "is_polar": false, "nearest_neighbours_Å": {"N–H": 1.02, "C–O": 1.26, "Cu–N": 1.97}, "neighbours": {"Cu": "2 N at 1.97 and 1.99 Å and 3 O (1 at 1.98, 1 at 2.02 and 1 at 2.29 Å) [distorted CuN₂O₃ square pyramid]", "C": "3 O (1 at 1.26 and 2 at 1.30 Å)", "O1 and O3": "1 C at 1.30 Å and 1 Cu at 1.98 to 2.02 Å (C–O–Cu 89 to 91°)", "O2": "1 C at 1.26 Å and 1 Cu at 2.29 Å (C–O–Cu 118°)", "N1 and N2": "3 H at 1.02 Å and 1 Cu at 1.97 to 1.99 Å", "H1 and H5": "1 N at 1.02 Å, facing 1 O at 1.92 to 1.99 Å (N–H···O 154 to 156°)", "H2, H3 and H6": "1 N at 1.02 Å, facing 1 O at 2.01 to 2.13 Å (N–H···O 151 to 163°)", "H4": "1 N at 1.02 Å, facing 1 O at 2.45 Å (N–H···O 134°)"}, "shortest_distances_of_other_pairs_Å": {"Cu–C": 2.39, "Cu–Cu": 3.27}, "lowest_mixture_of_other_formulas": [{"formula": "(NH4)4(CO3)(HCO3)2·H2O", "space_group": "Fmm2", "share_of_atoms": 0.474, "formation_energy_eV_per_atom": -0.915, "structure_is_from": "the Materials Project"}, {"formula": "NH4HCO3", "space_group": "Pccn", "share_of_atoms": 0.256, "formation_energy_eV_per_atom": -0.965, "structure_is_from": "the Materials Project"}, {"formula": "NH4CH2O2N", "space_group": "Ibam", "share_of_atoms": 0.141, "formation_energy_eV_per_atom": -0.731, "structure_is_from": "the Materials Project"}, {"formula": "Cu", "share_of_atoms": 0.077}, {"formula": "N2", "space_group": "P4_2/mnm", "share_of_atoms": 0.051, "formation_energy_eV_per_atom": -0.047, "structure_is_from": "the Materials Project"}], "energy_above_that_mixture_meV_per_atom": 44}, "measured": ["Measured: volume 8.48 Å³/atom (diffraction)."], "structure": {"cell": {"a": 5.595, "b": 10.549, "c": 7.174, "beta": 96.79}, "sites": [["Cu", "4e", 0.1322, 0.0709, 0.187], ["C", "4e", 0.2692, 0.2541, 0.518], ["O", "4e", 0.0621, 0.2432, 0.0836], ["O", "4e", 0.351, 0.1562, 0.4477], ["O", "4e", 0.3853, 0.1388, 0.0345], ["N", "4e", 0.1843, 0.5388, 0.2209], ["N", "4e", 0.264, 0.6008, 0.7347], ["H", "4e", 0.1344, 0.6636, 0.763], ["H", "4e", 0.1802, 0.021, 0.6084], ["H", "4e", 0.2909, 0.0052, 0.8271], ["H", "4e", 0.2754, 0.618, 0.1892], ["H", "4e", 0.3478, 0.6332, 0.6248], ["H", "4e", 0.3902, 0.6014, 0.8503]], "relaxed_in": "r²SCAN+rVV10", "before_relaxation": {"source": "a calculated one from the Materials Project", "space_group": "P2_1/c", "cell": {"a": 5.834, "b": 10.962, "c": 7.628, "beta": 94.54}, "sites": [["Cu", "4e", 0.1394, 0.0745, 0.1896], ["C", "4e", 0.2646, 0.2432, 0.5406], ["O", "4e", 0.0709, 0.2464, 0.1166], ["O", "4e", 0.3313, 0.1447, 0.4749], ["O", "4e", 0.3833, 0.1541, 0.0424], ["N", "4e", 0.1831, 0.5328, 0.2491], ["N", "4e", 0.2738, 0.5927, 0.7283], ["H", "4e", 0.1488, 0.6546, 0.7553], ["H", "4e", 0.1962, 0.008, 0.6287], ["H", "4e", 0.2514, 0.0292, 0.84], ["H", "4e", 0.2925, 0.6061, 0.2576], ["H", "4e", 0.3596, 0.6246, 0.6245], ["H", "4e", 0.3911, 0.5934, 0.8364]]}}, "notes_on_the_results": {"notes": ["DFT reaches this structure both by itself and after a learned potential has taken the relaxation's first steps. No distortion of lower symmetry was looked for, except any that an order of spins or orbitals brings, so the crystal may be unstable against one.", "Through its 3 O and 2 N, Cu shares an edge with 1 C, and a corner with 1 C. Through its 3 O, C shares an edge with 1 Cu, and a corner with 1 Cu.", "The strongest bonds, judged by their lengths, form chains, and the shortest contact between those is O–H at 1.92 Å. Between atoms other than H it is O–N at 2.88 Å.", "The band gap is direct, at a point near k = (0.04, 0, 0.3). The valence bands are as high at the zone-boundary point k = (0, 0, 0.5), to within 0.01 eV. The conduction bands are as low at Γ, to within 0.01 eV. Here k is in the reciprocal axes of the conventional cell."]}, "run_times": {"relaxation_and_ground_state": ["The learned potential PET-MAD, first guess at the structure, which DFT may not use (52 atoms): 24 s on 4 vCPUs (Intel Xeon).", "r²SCAN+rVV10 single point, 24 runs: from 8 s (52 atoms, 24 k-points, spin-polarised, light settings) to 43 s (104 atoms, 36 k-points, spin-polarised, light settings) on 16 vCPUs, summing to 7.5 min.", "r²SCAN+rVV10 relaxation, 8 runs (52 atoms, spin-polarised): from 15 s (20 k-points, 2 steps) to 2.3 min (108 k-points, 2 steps) on 16 vCPUs (AMD EPYC), summing to 6.9 min.", "r²SCAN+rVV10 single point with band energies, 2 runs (52 atoms, 108 k-points, spin-polarised): 78 s (bands at 33 k-points) and 2.0 min (bands at 69 k-points) on 16 vCPUs (AMD EPYC).", "Together these used 4.8 vCPU-hours."]}}